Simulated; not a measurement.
{"formula": "Ti5NbSn2", "space_group": "P-4m2", "property": "magnetic ground state among collinear orders", "method": {"name": "r²SCAN", "program": "dft", "known_error": "On metals with no moment on V to Ni or in an f shell in our tests, it told rightly whether a magnet has a net moment or is an antiferromagnet in 4 of 7, gave moments to 7 of 18 that have no magnetic order, and made weak magnets' moments several times too large. Its competing phases and elements may have used any of our builds. Put on one zero, their energies agreed within 0.13 meV per atom in nine of ten, but about one magnetic run in fifty ended in another state."}, "notes": ["The moments are spins alone, and a site's is that within a sphere whose radius is about 0.4 of its atom's shortest bond.", "A label such as Ti1 counts that element's sites, in the structure's order.", "The values with spin–orbit coupling rest on a further run, with no atom moved and the spins started along c. All the others leave it out.", "The polarisation is averaged over about 0.1 eV.", "r²SCAN can give a metal moments that are too large, or that the real one lacks, and can choose the wrong order."], "caution": "Some of these results are doubtful; see the notes after them.", "structure": {"cell": {"a": 5.3, "c": 5.195}, "sites": [["Ti", "1a", 0, 0, 0], ["Ti", "4k", 0.2511, 0.5, 0.2581], ["Nb", "1d", 0, 0, 0.5], ["Sn", "2g", 0, 0.5, 0.754]], "relaxed_in": "r²SCAN", "starting_structure": "a calculated one from the Open Quantum Materials Database"}, "values": {"magnetic_order": "ferromagnetic", "kind_of_order_is_decided_in_this_method": true, "net_moment_μB_per_formula_unit": 4.55, "magnetisation_T": 0.36, "site_moments_μB": {"Ti1": 0.47, "Ti2": 0.73, "Nb": -0.16, "Sn": -0.03}, "spin_polarisation_at_fermi_level_percent": 31, "with_spin_orbit": {"sizes_of_spin_moments_μB": {"Ti": {"from": 0.46, "to": 0.73}, "Nb": 0.16}, "net_spin_moment_μB_per_formula_unit": 4.51}, "without_it_on_the_same_k_points": {"sizes_of_spin_moments_μB": {"Ti": {"from": 0.46, "to": 0.73}, "Nb": 0.16}, "net_spin_moment_μB_per_formula_unit": 4.51}, "list_of_orders": [{"order": "parallel spins", "energy_meV_per_magnetic_atom": 0}, {"order": "spins opposed in none of the Ti2–Ti2 pairs at 2.64 Å, none at 2.66 Å, all at 3.13 Å, none of the Ti1–Ti2 pairs at 3.25 Å and none of the Ti2–Ti2 pairs at 3.27 Å", "energy_meV_per_magnetic_atom": 17.9}, {"order": "spins opposed in none of the Ti2–Ti2 pairs at 2.64 Å, all at 2.66 Å, all at 3.13 Å and all at 3.27 Å (0.7 μB on only 4/5 of the Ti)", "energy_meV_per_magnetic_atom": 23}, {"order": "spins opposed in all of the Ti2–Ti2 pairs at 2.64 Å, none at 2.66 Å, half at 3.13 Å, half of the Ti1–Ti2 pairs at 3.25 Å and half of the Ti2–Ti2 pairs at 3.27 Å (0.3 to 0.6 μB on Ti)", "energy_meV_per_magnetic_atom": 32}]}, "ground_state": {"method": "r²SCAN", "program": "dft", "energy_above_hull_meV_per_atom": 29}, "notes_on_the_results": {"notes": ["By their coarse meshes of k-points, the list's energies can be several meV off.", "This is the lowest state found from 14 collinear starts. The list's distances and energies, per Ti, are from rougher runs with fewer k-points, on the structure relaxed from parallel spins. With the two compared states relaxed and with the full k-points, the best other state lies 15.9 meV per Ti higher. The list leaves out further states, from +23 up."]}}